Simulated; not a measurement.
{"material": "amorphous SiO₂/largely crystalline HfO₂ with an oxide layer of 75% P and 25% In", "family": "dipole layers between amorphous silica and largely crystalline hafnia", "design": {"dopant": "P", "codopant": "In", "share": 25}, "added_cations_1e14_per_cm2": {"In": 1.81, "P": 5.44}, "method": "Learned potentials made this structure. NEP89 quenched the two films, and PET-MAD relaxed them, and then, with every mass set to 25 u, melted the middle of the stack at 5000 K, held it at 3200 K for 4.5 ps, cooled it to 1400 K in 9 ps and then to 100 K, and relaxed it. r²SCAN at 500 eV (PAW, Γ point, dipole correction) then relaxed it for up to 12 steps, towards 0.12 eV/Å. Atoms tagged 0 stayed where the potentials put them, and those tagged 2 moved as one body. The undoped stacks' and crystalline oxides' values were calculated beforehand in the DFT code, with the same PAW files. A threshold shift is the vacuum step of a blank, which is the same stack with a layer of HfO₂, less this stack's. In trials with P alone, no chain of bonds joined the silica to the hafnia in 3 of 16 cells. The shift of such a cell is that of two separate faces with the oxide between them, and not of a bonded gate stack.", "check_against_measurements": "This method missed its check: for six elements, differences between mean shifts were 0.32 V off, where 0.25 was allowed and predicting no change gives 0.44. That supports a large change's direction, and not its size. The other quantities are unchecked. No measured shift was compared for In. No measured shift was compared for P.", "limits": "There is no silicon channel, gate metal or fixed charge, and the layer was put at the interface by hand. The potentials have no explicit long-range electrostatics. PET-MAD's energies favour large dipoles more than r²SCAN's do, so it probably exaggerates differences between layers. The slab's free faces can set its gap. The melt's height is fixed by an assumed volume for each oxide, which the added thickness mostly repeats.", "note": "This is one small glass. Its step scatters from glass to glass by 0.6 to 1.2 V, depending on the layer, so only the mean of many is a prediction. A state's shares are as the DFT code divides it among the atoms, and another division would give other shares.", "zero_of_the_shifts": "The blank only adds HfO₂ to HfO₂, which should shift nothing, yet its vacuum step lies 0.26 ± 0.05 V from that of the stack with no layer, for an unknown cause. So the zero of these shifts is unsure by about that much, and those from the blank were mostly more negative than the measured ones.", "threshold_shift_of_all_cells_V": {"mean": -0.354, "standard_error": 0.098, "cells": 124, "mean_from_the_stack_with_no_layer": -0.081}, "r2SCAN": {"vacuum_step_hafnia_less_silica_eV": -2.481, "slab_gap_eV": 1.74, "highest_filled_state_shares": {"O": 0.93, "Si": 0.07, "Hf": 0.0, "In": 0.0, "P": 0.0}, "lowest_empty_state_shares": {"O": 0.52, "Si": 0.01, "Hf": 0.17, "In": 0.29, "P": 0.01}, "threshold_shift_V": 0.937, "largest_force_left_eV_per_angstrom": 0.408, "dopants": {"In": {"effective_coordination_number": 3.96, "oxygen_bond_angstrom": 2.088, "share_of_its_oxygens_on_Si": 0.11, "share_of_its_oxygens_on_Hf": 0.67}, "P": {"effective_coordination_number": 3.86, "oxygen_bond_angstrom": 1.532, "share_of_its_oxygens_on_Si": 0.35, "share_of_its_oxygens_on_Hf": 0.52}}, "Si_O_Si_bridges": 41, "oxygens_on_one_Si": 14, "O_O_bonds": 0}, "structure_from_the_learned_potentials": {"cell_angstrom": [10.5, 10.5, 30.0], "elements": "O Si Si Si O O O Si O O O O O O O Si O O Si Si O O Si O O Si O O Si O Si O Si O Si O O O Si O O O O O Si Si O O O Si O O O O Si O O Si O O O O O Si O Si O Si Si Si O O O O O Hf O Hf O O Hf Hf Hf Hf Hf O O O Hf O O O O Hf O Hf O O O O O O O O O O O O O Hf O Hf Hf O Hf Hf O O O O Hf Hf O O O Hf O O Hf O Hf Hf Hf O O O Hf O O O O Hf O O O O O O In O P O P In P O O O O P P O O O P O O O O O", "tags": "11101010011010101100010010001110100001111110111101101010100001010011101011112111111121212122222122121222122212212221111121112221112222112212212111111111111111111111111111", "positions_angstrom": [[5.161, 7.752, 21.102], [6.362, 9.685, 10.31], [0.795, 6.319, 13.406], [6.634, 8.382, 7.412], [5.562, 1.742, 12.821], [3.826, 2.789, 8.727], [8.448, 1.134, 13.446], [9.465, 2.589, 8.18], [0.504, 2.255, 7.716], [6.907, 6.817, 13.373], [9.182, 9.35, 12.652], [0.215, 10.23, 7.674], [6.01, 8.461, 11.308], [9.564, 5.928, 5.992], [5.134, 0.222, 10.49], [0.152, 10.073, 6.038], [0.084, 4.441, 10.31], [8.121, 4.538, 10.789], [8.408, 1.641, 5.743], [4.251, 2.934, 7.187], [5.741, 6.997, 7.414], [4.093, 10.249, 12.942], [5.97, 5.375, 7.335], [7.142, 5.053, 6.271], [6.061, 6.05, 10.965], [5.689, 0.572, 6.005], [8.088, 7.968, 6.869], [10.138, 7.206, 8.303], [9.371, 3.559, 10.772], [1.924, 7.061, 14.252], [6.584, 4.686, 10.333], [8.391, 1.663, 7.378], [2.853, 2.544, 9.998], [6.766, 9.087, 8.854], [2.854, 0.858, 6.051], [1.548, 0.157, 5.379], [4.211, 0.313, 5.335], [1.606, 1.489, 9.765], [0.823, 7.833, 9.284], [4.493, 7.944, 13.972], [5.816, 3.472, 11.045], [6.643, 9.699, 13.473], [2.568, 4.095, 10.373], [4.683, 4.481, 6.888], [3.304, 7.379, 14.964], [5.09, 9.516, 14.002], [5.107, 9.863, 15.55], [9.183, 2.33, 9.755], [3.076, 2.492, 6.126], [5.849, 3.326, 12.672], [1.929, 8.811, 8.847], [6.43, 4.784, 8.771], [1.467, 6.579, 10.128], [9.149, 4.119, 7.783], [6.798, 7.162, 11.834], [2.651, 0.53, 7.661], [0.155, 7.478, 12.463], [9.586, 7.378, 6.77], [9.504, 0.503, 5.344], [8.792, 3.213, 5.344], [6.974, 1.133, 5.154], [3.44, 1.927, 11.376], [6.045, 9.573, 6.499], [4.534, 0.882, 11.866], [5.433, 1.809, 7.042], [8.686, 4.574, 6.29], [7.587, 10.498, 11.072], [7.859, 10.331, 12.661], [1.445, 5.135, 10.794], [1.196, 0.878, 8.295], [9.677, 2.942, 12.273], [10.424, 8.464, 5.872], [4.852, 2.572, 17.726], [0.996, 4.606, 16.758], [0.955, 0.173, 20.284], [5.024, 6.508, 19.532], [10.167, 1.314, 23.03], [3.297, 3.969, 20.709], [3.411, 5.305, 19.094], [2.924, 8.564, 16.051], [8.765, 1.557, 19.68], [10.181, 5.68, 21.052], [8.156, 6.246, 18.393], [6.718, 9.054, 20.7], [6.667, 5.094, 24.419], [6.316, 5.103, 18.746], [4.919, 9.046, 24.783], [4.8, 2.562, 20.719], [4.919, 7.678, 23.313], [4.994, 5.09, 21.03], [3.163, 3.843, 22.833], [6.667, 6.561, 23.024], [10.171, 3.843, 22.836], [10.167, 5.092, 24.422], [3.165, 1.314, 23.028], [6.537, 3.45, 17.262], [4.914, 3.796, 24.784], [1.42, 9.042, 24.785], [9.43, 3.02, 14.748], [10.166, 6.562, 23.029], [8.822, 0.886, 17.789], [1.419, 3.795, 24.796], [1.416, 0.985, 24.846], [8.417, 0.988, 24.844], [5.49, 10.463, 20.28], [8.414, 6.24, 24.842], [6.674, 3.841, 22.836], [4.918, 0.986, 24.838], [1.348, 4.785, 20.511], [4.918, 2.427, 23.312], [6.675, 9.09, 22.83], [9.827, 4.695, 15.892], [1.417, 7.677, 23.31], [1.416, 6.239, 24.843], [8.418, 7.679, 23.311], [10.179, 9.019, 20.68], [8.47, 10.305, 20.56], [9.832, 8.781, 18.654], [8.506, 4.547, 17.394], [8.598, 7.793, 21.197], [10.167, 10.339, 24.416], [4.557, 1.089, 18.952], [10.09, 6.146, 19.122], [9.741, 7.077, 16.878], [3.169, 6.563, 23.028], [6.67, 10.342, 24.415], [10.169, 9.091, 22.829], [8.298, 2.661, 21.281], [6.725, 3.901, 20.657], [6.771, 7.775, 19.008], [1.416, 2.43, 23.319], [8.419, 2.431, 23.317], [3.166, 10.338, 24.415], [8.422, 3.797, 24.794], [7.17, 2.613, 19.093], [7.45, 3.413, 13.206], [3.166, 5.091, 24.42], [6.671, 1.313, 23.025], [10.094, 5.754, 14.274], [4.919, 6.239, 24.846], [8.421, 9.045, 24.786], [5.829, 5.868, 14.786], [3.166, 9.09, 22.828], [0.888, 7.486, 21.135], [3.173, 10.055, 18.099], [1.684, 2.404, 21.262], [7.2, 1.811, 16.203], [4.019, 6.142, 15.664], [6.233, 8.674, 16.83], [0.324, 9.382, 16.323], [2.969, 8.657, 17.584], [10.272, 8.7, 10.405], [8.736, 2.642, 13.466], [1.495, 5.598, 18.435], [7.602, 0.535, 16.934], [8.22, 5.254, 20.424], [8.387, 7.374, 11.315], [7.899, 9.806, 16.106], [1.456, 5.245, 12.417], [1.331, 1.63, 19.986], [9.61, 8.232, 11.677], [6.63, 4.327, 15.556], [0.122, 2.304, 19.331], [2.608, 1.909, 19.174], [10.456, 8.38, 17.307], [6.862, 6.787, 16.486], [1.604, 7.89, 18.006], [6.386, 0.106, 17.886], [5.095, 4.496, 13.41], [4.123, 7.784, 18.098]]}, "structure_after_r2SCAN": {"cell_angstrom": [10.5, 10.5, 30.0], "elements": "O Si Si Si O O O Si O O O O O O O Si O O Si Si O O Si O O Si O O Si O Si O Si O Si O O O Si O O O O O Si Si O O O Si O O O O Si O O Si O O O O O Si O Si O Si Si Si O O O O O Hf O Hf O O Hf Hf Hf Hf Hf O O O Hf O O O O Hf O Hf O O O O O O O O O O O O O Hf O Hf Hf O Hf Hf O O O O Hf Hf O O O Hf O O Hf O Hf Hf Hf O O O Hf O O O O Hf O O O O O O In O P O P In P O O O O P P O O O P O O O O O", "tags": "11101010011010101100010010001110100001111110111101101010100001010011101011112111111121212122222122121222122212212221111121112221112222112212212111111111111111111111111111", "positions_angstrom": [[5.173, 6.884, 21.432], [6.299, 9.471, 10.351], [0.706, 6.118, 13.59], [6.634, 8.382, 7.412], [5.592, 1.443, 12.69], [3.826, 2.789, 8.727], [8.181, 0.929, 13.57], [9.465, 2.589, 8.18], [0.504, 2.255, 7.716], [6.372, 6.613, 13.658], [8.87, 9.119, 12.839], [0.215, 10.23, 7.674], [6.122, 8.147, 11.268], [9.564, 5.928, 5.992], [4.944, -0.163, 10.556], [0.152, 10.073, 6.038], [0.115, 4.304, 10.652], [8.123, 4.388, 10.773], [8.408, 1.641, 5.743], [4.251, 2.934, 7.187], [5.741, 6.997, 7.414], [3.827, 10.247, 13.042], [5.97, 5.375, 7.335], [7.142, 5.053, 6.271], [5.982, 5.704, 11.204], [5.689, 0.572, 6.005], [8.088, 7.968, 6.869], [10.138, 7.206, 8.303], [9.359, 3.396, 10.869], [1.659, 6.736, 14.704], [6.587, 4.515, 10.322], [8.391, 1.663, 7.378], [2.854, 2.564, 9.999], [6.766, 9.087, 8.854], [2.854, 0.858, 6.051], [1.548, 0.157, 5.379], [4.211, 0.313, 5.335], [1.606, 1.543, 9.754], [0.611, 7.851, 9.499], [3.908, 7.914, 13.915], [5.892, 3.19, 10.928], [6.315, 9.468, 13.45], [2.61, 4.116, 10.43], [4.683, 4.481, 6.888], [3.14, 7.119, 15.084], [4.755, 9.329, 14.012], [4.988, 9.481, 15.587], [9.239, 2.261, 9.747], [3.076, 2.492, 6.126], [5.785, 3.03, 12.547], [1.539, 9.079, 9.425], [6.43, 4.784, 8.771], [1.34, 6.528, 10.178], [9.149, 4.119, 7.783], [6.622, 6.857, 12.097], [2.651, 0.53, 7.661], [0.076, 7.419, 12.819], [9.586, 7.378, 6.77], [9.504, 0.503, 5.344], [8.792, 3.213, 5.344], [6.974, 1.133, 5.154], [3.485, 1.878, 11.335], [6.045, 9.573, 6.499], [4.402, 0.678, 11.841], [5.433, 1.809, 7.042], [8.686, 4.574, 6.29], [7.429, 10.368, 11.151], [7.582, 10.149, 12.746], [1.468, 5.122, 10.911], [1.196, 0.878, 8.295], [9.489, 2.642, 12.343], [10.424, 8.464, 5.872], [4.935, 1.728, 18.165], [0.997, 3.979, 16.884], [0.915, -0.665, 20.546], [5.056, 5.651, 19.839], [10.206, 0.413, 23.364], [3.364, 3.059, 21.024], [3.466, 4.358, 19.385], [2.994, 8.039, 16.463], [8.818, 0.669, 19.999], [10.249, 4.784, 21.363], [8.193, 5.404, 18.778], [6.798, 8.119, 21.03], [6.706, 4.192, 24.753], [6.386, 4.256, 19.066], [4.957, 8.144, 25.118], [4.859, 1.64, 21.084], [4.957, 6.776, 23.647], [5.038, 4.197, 21.327], [3.202, 2.941, 23.167], [6.706, 5.659, 23.358], [10.209, 2.941, 23.17], [10.205, 4.19, 24.756], [3.204, 0.412, 23.362], [6.532, 2.691, 17.519], [4.953, 2.894, 25.118], [1.458, 8.14, 25.119], [9.227, 2.771, 14.852], [10.205, 5.66, 23.363], [8.741, -0.211, 18.199], [1.458, 2.894, 25.13], [1.455, 0.083, 25.18], [8.456, 0.087, 25.178], [5.722, 9.61, 20.484], [8.452, 5.338, 25.177], [6.713, 2.939, 23.17], [4.957, 0.085, 25.172], [1.42, 3.888, 20.846], [4.956, 1.526, 23.646], [6.713, 8.189, 23.164], [9.845, 4.375, 16.06], [1.455, 6.775, 23.644], [1.455, 5.337, 25.177], [8.456, 6.777, 23.645], [10.212, 8.156, 21.038], [8.535, 9.412, 20.928], [9.81, 7.762, 19.039], [8.389, 3.932, 17.411], [8.653, 6.893, 21.533], [10.206, 9.437, 24.75], [4.615, 0.192, 19.269], [10.139, 5.142, 19.395], [9.769, 6.277, 17.131], [3.208, 5.661, 23.362], [6.708, 9.44, 24.749], [10.208, 8.19, 23.163], [8.314, 1.731, 21.622], [6.783, 3.002, 20.965], [6.824, 6.819, 19.41], [1.455, 1.528, 23.654], [8.458, 1.53, 23.651], [3.205, 9.437, 24.749], [8.461, 2.895, 25.128], [7.318, 1.81, 19.374], [7.304, 3.272, 13.304], [3.205, 4.189, 24.754], [6.71, 0.411, 23.359], [10.051, 5.308, 14.316], [4.958, 5.337, 25.18], [8.459, 8.143, 25.12], [5.662, 5.135, 14.931], [3.205, 8.189, 23.162], [0.921, 6.594, 21.455], [3.176, 9.132, 18.678], [1.699, 1.491, 21.595], [7.378, 1.104, 16.595], [3.971, 5.846, 15.567], [6.182, 8.015, 16.417], [0.272, 8.661, 16.79], [2.98, 7.815, 17.974], [9.812, 8.281, 10.623], [8.563, 2.418, 13.558], [1.556, 4.619, 18.714], [7.604, -0.293, 17.173], [8.283, 4.356, 20.78], [8.291, 6.848, 11.955], [7.912, 9.151, 16.125], [1.577, 5.306, 12.529], [1.347, 0.788, 20.283], [9.386, 7.923, 12.015], [5.936, 3.471, 15.87], [0.15, 1.488, 19.625], [2.638, 1.068, 19.497], [10.499, 7.55, 17.678], [6.729, 6.099, 16.573], [1.581, 7.025, 18.256], [6.297, -0.801, 17.928], [4.922, 4.083, 13.336], [4.042, 6.825, 18.416]]}, "run_times": ["melt and quench of 2 cells with the learned potential PET-MAD, 64 runs (170 atoms): 2,141 to 4,055 s each on 4 vCPUs (AMD EPYC, Intel Xeon).", "r²SCAN relaxation, 128 runs (170 atoms): 120 to 1,456 s each on 16 vCPUs (AMD EPYC, Intel Xeon).", "HSE06 single point, 4 runs (170 atoms): 403 to 1,291 s each on 16 vCPUs (AMD EPYC, Intel Xeon)."]}